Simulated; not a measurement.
{"formula": "Ti3GeC2", "space_group": "P6_3/mmc", "property": "the elastic constants, and the bulk, shear and Young's moduli", "method": {"name": "small strains, starting from the crystal as relaxed in rev-vdW-DF2", "program": "VASP 6.6.1", "run_in": "rev-vdW-DF2", "as_run": ["VASP strained the relaxed crystal, in rev-vdW-DF2."], "in_general": "The cell is strained slightly along each independent direction, its atoms are relaxed, and the elastic constants are read from the stresses, in the ground state's own method and magnetic order. The moduli are Hill's means for a dense polycrystal at 0 K. They say how a perfect crystal gives at first, and nothing of when it yields or breaks. Our DFT code, VASP or ABINIT gives the forces and stresses, and our own scripts fit the constants to them. Outside our DFT code they also relax the atoms, and they correct VASP's stress for its cutoff."}, "notes": ["VASP strained the relaxed crystal, in rev-vdW-DF2."], "values": {"bulk_modulus_in_GPa": 183, "shear_modulus_in_GPa": 133, "Young's_modulus_in_GPa": 322}, "structure": {"cell": {"a": 3.085, "c": 17.771}, "sites": [["Ti", "2a", 0, 0, 0], ["Ti", "4f", "1/3", "2/3", 0.1328], ["Ge", "2b", 0, 0, 0.25], ["C", "4f", "1/3", "2/3", 0.5717]], "relaxed_in": "rev-vdW-DF2", "starting_structure": "a calculated one from the Materials Project"}, "notes_on_the_results": {"notes": ["Elastic constants in GPa (atoms relaxed under strains of about 2%, x along a and y in the plane of a and b): C₁₁ = 365, C₁₂ = 95.5, C₁₃ = 98.0, C₃₃ = 337, C₄₄ = 137.", "A polycrystal, by Hill's mean: bulk modulus 183 GPa, shear modulus 133 GPa, Young's modulus 322 GPa, Poisson's ratio 0.21."]}, "run_times": {"this_calculation": ["The learned potential PET-OMat, finite-difference Hessian to precondition DFT's relaxation, 4 runs (12 atoms): 7 to 8 s each on 4 vCPUs (Intel Xeon), summing to 29 s.", "VASP, rev-vdW-DF2 relaxation in a fixed cell for the elastic constants, 4 runs (12 atoms, 1,444 k-points, 3 steps): 11 to 32 min each on 16 vCPUs, summing to 84 min.", "Together these used 22 vCPU-hours."]}}